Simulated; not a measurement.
{"formula": "KCu3Te2", "space_group": "C2/m", "property": "point defect", "of": {"defect": "interstitial Cu"}, "method": {"name": "r²SCAN supercell at one k-point, searched from several starting structures in PBEsol, corrected for its size, and set against HSE06's band edges", "program": "VASP 6.6.1, with our DFT code for the band edges and the permittivity, and pydefect 0.10.1 for the correction", "known_error": "This sort of defect wasn't checked systematically, but donors' levels deeper than 0.1 eV were 0.4 eV from measured ones on average, and anion vacancies' 0.6 eV; formation energies were 0.5 eV off for Schottky and Frenkel pairs, nearly all in halides, and a like calculation of neutral oxygen vacancies was 0.8 eV off."}, "notes": ["The band edges are HSE06's, by our DFT code, 1.4 eV apart. Aligned by the mean electrostatic potential, HSE06's valence-band top lies 0.41 eV below r²SCAN's, and its conduction-band bottom 0.07 eV above r²SCAN's, whose gap is 0.88 eV with the supercell's settings. These values leave out spin–orbit coupling, which narrows the ground state's gap by 0.06 eV. Unless it is said below, a deep level stays put while those edges move, so its depth changes by that edge's shift.", "Each charge's spin was chosen at a k-point that splits degenerate levels, and in PBEsol unless another came close there, so a higher one may be the true one. Only its likeliest places were calculated, so a lower one may have been missed. Only the nearest neighbours are listed, so longer bonds may be left out.", "The remaining notes are on the crystal's structure and ground state.", "r²SCAN puts Cu's and Ag's filled d levels too high, so such a compound's gap is typically 0.6 to 1.1 eV too narrow, and can close."], "caution": "Some of these results are doubtful; see the notes after them.", "structure": {"cell": {"a": 16.455, "b": 4.233, "c": 8.694, "beta": 111.02}, "sites": [["K", "4i", 0.1312, 0, 0.0438], ["Cu", "4i", 0.0863, 0, 0.4147], ["Cu", "4i", 0.3004, 0, 0.5227], ["Cu", "4i", 0.4173, 0, 0.4094], ["Te", "4i", 0.2034, 0, 0.6993], ["Te", "4i", 0.4782, 0, 0.7513]], "relaxed_in": "r²SCAN", "starting_structure": "a measured one from the Crystallography Open Database"}, "values": {"stable_charges": null, "transition_levels": null, "formation_energy_with_fermi_level_at_valence_band_top_eV": null, "formation_energy_with_fermi_level_in_mid_gap_eV": null}, "ground_state": {"method": "r²SCAN", "program": "our DFT code", "energy_above_hull_meV_per_atom": 20, "magnetic_order": "none"}, "notes_on_the_results": {"notes": ["Charges from +3 to −1 were calculated, in a supercell of 48 atoms whose images lie 9.8 Å apart. There, at one mean-value k-point, away from Γ, VASP relaxed twelve defect structures with PBEsol, and then, with r²SCAN, the best at each charge that the defect held. A relaxation stops, often at its first step in the second functional, once it is predicted to gain under 4 meV more in the first or 8 meV in the second, and that gain is counted. One that runs out of steps may have up to 50 meV left. The size correction (after Kumagai and Oba) uses a static permittivity taken as 10 to 20 by axis. In our DFT code's perturbation theory with r²SCAN a polar vibration is too near zero in frequency to fix the permittivity, and that vibration is taken as real and very soft.", "The defect's levels aren't settled, since at a charge of −1 the whole cell rearranged. Started from the same rearrangement, the perfect supercell gains nothing that matters in PBEsol, so the rearrangement is the defect's own, and reaches too far for this cell.", "The study goes on without counting those runs of the defect, so none of the numbers below is settled. That leaves no calculated state at a charge of −1, though one there may be stable. It may lie far lower, so any formation energy below may be far too high, and any charge beyond those that were calculated is a guess. As the Fermi level rises through the gap, the defect's charge goes from +1 to 0. (+1/0) lies 0.62 eV above the valence-band top and 0.74 eV below the conduction-band bottom. But one of the defect's orbitals is on the border between those that move with their band edge and those that don't, which leaves its donor level (between 0.32 and 0.74 eV below the conduction-band bottom) unsettled.", "At a charge of +1, it has 6 Cu at 2.47 to 2.82 Å and 3 Te at 2.64 to 2.74 Å. At a charge of 0, with one unpaired electron, it has 6 Cu at 2.48 to 2.58 Å, 3 Te at 2.59 to 2.71 Å and 1 K at 3.36 Å, and 2 Cu atoms have moved 0.7 to 1.0 Å towards it.", "Formation energy, not settled: 1.04 eV with the Fermi level in mid-gap (0.42 eV at the valence-band top and 1.04 eV at the conduction-band bottom), under the conditions of growth that favour the defect most, with a chemical potential, counted from the element at 0 K, of 0.00 eV for Cu, in equilibrium with elemental Cu. These energies put the crystal 20 meV per atom above its competing phases of other formulas, which is within the functional's error, so it is taken as level with them, which narrows the chemical potentials' range or fixes them.", "At a charge of +1 the defect can capture an electron from the conduction-band bottom, which frees 0.74 eV. Its luminescence isn't settled, since its level (+1/0) turns on whether one of its orbitals moves with a band edge, which is in doubt, so these numbers are only for information. The atoms then move, by 11.3 amu^½ Å in mass-weighted distance, and give 0.46 eV to phonons, so the emission peaks at 0.28 eV. Of that relaxation, 0.08 eV is the correction for the cell's size, mostly for the ions' polarisation beyond it. The motion and its forces are only those within the cell. By the forces that set off that motion, the phonons' mean energy is 6 meV, and so the Huang–Rhys factor is 82. That makes the band 0.12 eV wide at half its height in the cold, and 0.36 eV at 300 K. The two states' parabolas cross 0.04 eV up, which is the classical barrier to capture without light. Any error in HSE06's gap passes into these energies.", "At a charge of −1 at least one starting structure didn't settle, or rearranged the whole cell, and is left out. Where Cu has a partly filled d or f shell, its levels are less sure, since r²SCAN misplaces such a shell.", "These further numbers aren't settled. A state at a charge of −1 isn't counted, since the whole cell rearranged. If it is counted, then by r²SCAN's own states, at +1, 0 and −1, (0/−1) lies 0.57 eV below the conduction-band bottom. In PBEsol the perfect supercell rearranges too, and falls by 0.26 eV, so a rearranged cell's energy may include a gain that isn't the defect's.", "The test by which the rearrangement is called the defect's own counts from a perfect supercell that had already rearranged with no defect. By PBEsol, that cell's atoms had moved by 0.28 Å in the root mean square, and it had fallen by 0.26 eV (5 meV per atom). So at the search's rough settings the crystal itself isn't stable, and the rearrangement may not be the defect's own."]}, "run_times": {"this_property": ["Our DFT code, r²SCAN single point (12 atoms, 36 k-points): 8 s on 4 vCPUs (Intel Xeon 6975P-C).", "Our DFT code, HSE06 single point with band energies (12 atoms, 60 k-points, bands at 3 k-points): 1.7 min on 16 vCPUs (AMD EPYC 9R45).", "Our DFT code, HSE06 single point (12 atoms, 60 k-points): 71 s on 16 vCPUs (AMD EPYC 9R45).", "Our DFT code, r²SCAN single point with band energies (12 atoms, 80 k-points, bands at 4 k-points): 5 s on 16 vCPUs (Intel Xeon).", "Our DFT code, r²SCAN DFPT Γ-point phonons, permittivity and Born charges with their ground state (12 atoms, 96 k-points, further k-points of its own for the field's response): 2.1 min on 16 vCPUs (Intel Xeon).", "pydefect, finite-size charge corrections, 13 runs: 2 to 4 s each on 4 vCPUs, summing to 38 s.", "Its runs, timed or not, include those on the perfect crystal, and any on an element, but not those behind its hull of competing phases."]}}